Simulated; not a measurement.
{"property": "core-level binding energies and their shifts (XPS)", "surface": "α-cristobalite SiO₂(101) with 4.9 single silanols per nm²", "species": "What this step leaves on the surface.", "step": "β-hydride elimination, on α-cristobalite SiO₂(101) with 4.9 single silanols per nm²: first VO(OiPr)₃ binds at O–H and loses OiPr as iPrOH; and in this step the grafted group's OiPr gives a hydrogen to the central atom and leaves", "equation": "O–VO(OiPr)₂* → O–VHO(OiPr)* + Me₂C=O", "notation": "A star marks what is bound to the surface. The atoms before a grafted atom count the surface's hydrogens that its ligands have taken, and it may be bonded to more. OiPr is isopropoxo.", "molecules": ["VO(OiPr)₃, triisopropoxooxovanadium"], "structure_from": "r²SCAN+rVV10 in our DFT code relaxed it, after a search with a learned potential. In that functional the step's energy is +2.45 eV, where a negative one is downhill. That doesn't show that the step occurs, and the product may have lower forms.", "slab": "The slab was cut from the bulk crystal, with two sheets of tetrahedra. Its lowest layers are held at the bulk's places, and their cut bonds are capped with H. Its top was annealed with the learned potential PET-MAD-S 1.6, and r²SCAN+rVV10 then chose among several forms. Here its cell has 66 O, 32 Si, 23 H, V and 3 C in all, on 1.63 nm², which makes 0.61 of the added species per nm².", "definition": "A binding energy is the energy that takes one electron out of that atom's core shell, with the other electrons relaxed and the nuclei held, as in the main line of an X-ray photoelectron spectrum (XPS). It counts from the clean face's vacuum level, with the substrate's own lines held where they are on the clean face, as spectra are aligned in practice. A measured spectrum counts from the sample's Fermi level, and so lies several eV lower, so it's the distances between the lines here, the substrate's included, that compare with one. A shift is this line less the other, so that a positive one is a higher binding energy. Its initial-state part is the change in the depth of the shell's Kohn–Sham level without a hole, and its final-state part is the rest, which is negative where the hole is better screened. Satellites, multiplets and vibrations are left out.", "method": "Plane-wave PAW DFT in VASP 6.6.1, in r²SCAN, HSE06 and PBEsol, all on that one structure, with a cutoff of 450 eV, real-space projectors, Gaussian smearing of 0.05 eV, the Γ point, and the Coulomb kernel cut off across the vacuum. The PAW files are O, Si_GW, H, V_sv and C. Each energy is the difference of two self-consistent total energies, with and without the hole (ΔSCF). The hole is spherical and has no spin, and the rest of the core is frozen. The runs have no spin. The electron leaves the slab. Our own classical correction turns the thin slab, with a hole in every cell, into a thick solid with one hole. It treats the hole as a charge in a layered dielectric (after Komsa and Pasquarello, Phys. Rev. Lett. 110, 095505, 2013), whose permittivity is the slab's own answer to a field in r²SCAN. With a hole the bands' fillings are held, with few or no empty bands, so VASP's warnings of too few bands and of their order are expected. The energy is minimised until a step gains under 3 meV, or for at most 16 steps (twice, if those still gain over 30), in PBEsol from the ground state's orbitals, and then in each other functional from the last one's. That aims at the state which grows out of the ground state, though where the hole pulls an empty level down, electrons can drift into it. Charges are Bader's, from critic2, and count the hole's own. They're only a rough guide to a shift, since a hole makes its atom's basin swell, and the border between two atoms of one element moves easily. So a species' gain of Bader electrons overstates what the hole draws from the slab, most of all where its atom is bonded to the surface. A bond here is a distance within about 0.4 Å of the sum of two covalent radii.", "scale": "The calculation gives only differences, so each functional is made to match one measured line of each element, which no shift depends on: V 2p3/2 at 512.1 eV from the Fermi level in vanadium (as given by the X-Ray Data Booklet), with HSE06 made to match r²SCAN on VOCl3 gas instead; O 1s at 539.9 eV in H2O gas (as given by Ozaki et al., 2016); C 1s at 290.84 eV in CH4 gas (as given by Wang and Chong, 2025); Si 2p3/2 at 107.1 eV in SiH4 gas (our estimate from the 107.3 eV that Ozaki et al., 2016 give for Si 2p, which we take for the doublet's centre). ", "known_errors": "Our lab check was on OH, water and small molecules on oxides, half of them on TiO₂. r²SCAN missed 14 measured shifts between two lines of one element in one sample by 0.30 eV on average, or 11% of their mean size (HSE06 by 0.31 eV and PBEsol by 0.29 eV), and by 1.1 at most, and had the right sign in 14 of the 14 of 0.2 eV or more. It missed 4 distances between lines of unlike elements by 0.34 eV on average, or 0.16% (HSE06 by 0.26 eV and PBEsol by 0.53 eV), and by 0.5 at most. That met our own marks. It had no case like this one, with such a species on this sort of substrate, so these values' errors may be larger. A transition metal's own line in a compound is less sure: r²SCAN missed 6 measured shifts of Ti, Cr, Fe and Co between gases by 0.45 eV on average, or 18% (HSE06 by 0.30 eV). The scale of V is set in a metallic crystal, and carries over to other materials less well. On such scales r²SCAN's binding energies of gases were off from measurements by -0.1 to +0.1 eV for Sn, -1.2 to -0.3 eV for Ti, -1.1 to -0.3 eV for Cr, +0.3 to +0.4 eV for Fe and +0.2 to +0.9 eV for Co (at most 0.3%), and no other element was tested. A distance between such a line and another element's has that error too, and shifts between like compounds should be surer. On the molecules by which we chose the PAW files, r²SCAN's shifts differed on average from those of all-electron PySCF, whose whole core relaxes, by 0.21 eV for V (5%; 2 molecules; 0.01 eV in the final-state part alone), 0.03 eV for O (2%; 8 molecules; 0.05 eV in the final-state part alone), 0.05 eV for C (1%; 10 molecules; 0.03 eV in the final-state part alone) and 0.18 eV for Si (7%; 6 molecules; 0.11 eV in the final-state part alone). In tests on a few insulators and semiconductors, a line moved by 0.03 eV on average and 0.16 at most with the holes twice as far apart, at the same coverage (21 holes, in PBEsol); by 0.03 eV on average and 0.10 at most with a thicker slab (9 holes, in PBEsol); by 0.01 eV on average and 0.08 at most with a finer k-mesh (15 holes, in PBEsol); by 0.03 eV on average and 0.13 at most with a cutoff of 600 eV and exact projectors (9 holes, in r²SCAN). Between our thin slabs of one compound, the distance of the substrate's own lines from each other varies by up to about 0.4 eV (0.7 in SrTiO₃). No shift of a surface species from a free molecule was checked against measurements, and such a one also has the error of the face's vacuum level. The lines are for this coverage, and include the field of the species in the other cells. In three PBEsol tests outside metals, a quarter of the coverage moved a line by 0.14 to 0.37 eV, or 14 to 27% of the species' change to the vacuum level. A line also depends on its structure: bonds 0.02 Å shorter moved one molecule's Hf 4f by 0.22 eV.", "substrate": {"about": "Its own lines are of a hole on one atom near the clean slab's middle, which is only 4 Å under its outermost atoms, moved by their initial-state shifts to the mean of that element's atoms there.", "binding_energy_eV": {"Si 2p3/2": {"r²SCAN": 108.64, "HSE06": 108.69, "PBEsol": 108.4}, "O 1s": {"r²SCAN": 537.97, "HSE06": 537.95, "PBEsol": 537.94}}, "electronic_permittivity_in_the_slab's_middle_in_r²SCAN": 2.2, "change_of_the_vacuum_level_from_the_clean_face's_in_r²SCAN_eV": -0.16}, "lines": [{"line": "V 2p3/2", "atom": "V1", "which_is": "V in C3H8O2V, bonded to 2 O and H, and to O of the surface", "atoms_like_it_with_itself": 1, "bond_lengths_ang": {"O": [1.57, 1.75], "H": [1.62], "surface O": [1.77]}, "height_over_the_clean_face's_outermost_heavy_atom_ang": 1.3, "doubt": "Its energy was slow to settle, probably as electrons drifted into a level that the hole pulls down. So every functional's value may include some or all of that transfer, and a measured line may be split, or lie higher. ", "binding_energy_eV": {"r²SCAN": 522.66, "HSE06": 522.73, "PBEsol": 522.14}, "shifts": [{"from": "free VO(OiPr)3's V bonded to 4 O", "eV": {"r²SCAN": 0.33, "HSE06": 0.22, "PBEsol": 0.27}, "initial-state_part_in_r²SCAN_eV": 0.76, "final-state_part_in_r²SCAN_eV": -0.43}], "in_r²SCAN": {"bader_charge_without_and_with_the_hole_e": [2.04, 1.73], "species'_gain_of_bader_electrons_with_the_hole": 0.37, "correction_for_the_hole's_images_already_included_eV": 2.19}}, {"line": "O 1s", "atom": "O2", "which_is": "O in C3H8O2V, bonded to C and V", "atoms_like_it_with_itself": 1, "bond_lengths_ang": {"C": [1.45], "V": [1.75]}, "hydrogen_bonds": ["accepted from O, 1.80 Å from the H"], "height_over_the_clean_face's_outermost_heavy_atom_ang": 1.5, "binding_energy_eV": {"r²SCAN": 537.73, "HSE06": 537.71, "PBEsol": 537.85}, "shifts": [{"from": "the substrate's own line", "eV": {"r²SCAN": -0.24, "HSE06": -0.24, "PBEsol": -0.09}, "initial-state_part_in_r²SCAN_eV": 0.8, "final-state_part_in_r²SCAN_eV": -1.04}, {"from": "free VO(OiPr)3's O bonded to C and V", "eV": {"r²SCAN": 0.91, "HSE06": 0.86, "PBEsol": 0.92}, "initial-state_part_in_r²SCAN_eV": 1.48, "final-state_part_in_r²SCAN_eV": -0.57}], "in_r²SCAN": {"bader_charge_without_and_with_the_hole_e": [-1.06, -0.67], "species'_gain_of_bader_electrons_with_the_hole": 0.22, "correction_for_the_hole's_images_already_included_eV": 2.21}}, {"line": "C 1s", "atom": "C3", "which_is": "C in C3H8O2V, bonded to H, O and 2 C", "atoms_like_it_with_itself": 1, "bond_lengths_ang": {"H": [1.09], "O": [1.45], "C": [1.51, 1.51]}, "height_over_the_clean_face's_outermost_heavy_atom_ang": 2.2, "binding_energy_eV": {"r²SCAN": 292.18, "HSE06": 292.25, "PBEsol": 292.19}, "shifts": [{"from": "free VO(OiPr)3's C bonded to H, O and 2 C", "eV": {"r²SCAN": 0.23, "HSE06": 0.22, "PBEsol": 0.2}, "initial-state_part_in_r²SCAN_eV": 0.71, "final-state_part_in_r²SCAN_eV": -0.48}], "in_r²SCAN": {"bader_charge_without_and_with_the_hole_e": [0.43, -0.56], "species'_gain_of_bader_electrons_with_the_hole": 0.13, "correction_for_the_hole's_images_already_included_eV": 2.29}}, {"line": "O 1s", "atom": "O4", "which_is": "O in C3H8O2V, bonded to V", "atoms_like_it_with_itself": 1, "bond_lengths_ang": {"V": [1.57]}, "height_over_the_clean_face's_outermost_heavy_atom_ang": 2.0, "binding_energy_eV": {"r²SCAN": 536.9, "HSE06": 537.0, "PBEsol": 536.97}, "shifts": [{"from": "the substrate's own line", "eV": {"r²SCAN": -1.07, "HSE06": -0.95, "PBEsol": -0.97}, "initial-state_part_in_r²SCAN_eV": 0.2, "final-state_part_in_r²SCAN_eV": -1.27}, {"from": "free VO(OiPr)3's O bonded to V", "eV": {"r²SCAN": 0.47, "HSE06": 0.46, "PBEsol": 0.41}, "initial-state_part_in_r²SCAN_eV": 0.88, "final-state_part_in_r²SCAN_eV": -0.41}], "in_r²SCAN": {"bader_charge_without_and_with_the_hole_e": [-0.74, -0.46], "species'_gain_of_bader_electrons_with_the_hole": 0.26, "correction_for_the_hole's_images_already_included_eV": 2.2}}, {"line": "C 1s", "atom": "C5", "which_is": "C in C3H8O2V, bonded to 3 H and C", "atoms_like_it_with_itself": 2, "bond_lengths_ang": {"H": [1.09, 1.09, 1.09], "C": [1.51]}, "height_over_the_clean_face's_outermost_heavy_atom_ang": 1.4, "binding_energy_eV": {"r²SCAN": 290.28, "HSE06": 290.28, "PBEsol": 290.25}, "shifts": [{"from": "free VO(OiPr)3's C bonded to 3 H and C", "eV": {"r²SCAN": -0.04, "HSE06": -0.06, "PBEsol": -0.08}, "initial-state_part_in_r²SCAN_eV": 0.55, "final-state_part_in_r²SCAN_eV": -0.59}], "in_r²SCAN": {"bader_charge_without_and_with_the_hole_e": [0.01, -1.11], "species'_gain_of_bader_electrons_with_the_hole": 0.09, "range_of_the_like_atoms'_initial-state_shifts_from_this_one_eV": [0.0, 0.08], "correction_for_the_hole's_images_already_included_eV": 2.22}}, {"line": "O 1s", "atom": "O6", "which_is": "surface O bonded to Si, and to V of the species", "atoms_like_it_with_itself": 1, "bond_lengths_ang": {"Si": [1.62], "species V": [1.77]}, "height_over_the_clean_face's_outermost_heavy_atom_ang": -0.3, "binding_energy_eV": {"r²SCAN": 537.3, "HSE06": 537.3, "PBEsol": 537.32}, "shifts": [{"from": "the substrate's own line", "eV": {"r²SCAN": -0.67, "HSE06": -0.65, "PBEsol": -0.62}, "initial-state_part_in_r²SCAN_eV": 0.14, "final-state_part_in_r²SCAN_eV": -0.81}], "in_r²SCAN": {"bader_charge_without_and_with_the_hole_e": [-1.36, -0.81], "correction_for_the_hole's_images_already_included_eV": 2.1}}], "agreement_of_the_functionals": {"shifts_whose_sign_they_agree_on": 6, "shifts_whose_sign_they_disagree_on": 0, "other_shifts_within_0.1_eV_of_zero_in_one_or_more": 2, "their_mean_span": "0.08 eV, or 16% of the shifts' mean size"}, "clean_face's_top_atoms'_binding_energies_in_r²SCAN_eV": ["O bonded to H and Si, 0.3 Å deep: 538.52", "O bonded to 2 Si, 1.3 Å deep: 538.13", "O bonded to 2 Si, 1.9 Å deep: 538.04", "O bonded to 2 Si, 2.9 Å deep: 537.98"], "structure": {"about": "In Å, with z along the outward normal. The atoms with lines are numbered, and the rest of the species and the slab's nearest atoms follow.", "cell_ang": [[12.857, 0.0, 0.0], [-2.052, 12.692, 0.0], [0.0, 0.0, 23.0]], "atoms": ["V1 0.00 0.00 0.00", "O2 0.67 1.60 0.22", "C3 1.85 2.13 0.88", "O4 0.87 -1.12 0.67", "C5 2.31 3.35 0.11", "O6 -0.65 -0.37 -1.60", "H -1.30 0.02 0.98", "C 1.50 2.42 2.32", "H 2.37 2.81 2.84", "H 1.16 1.52 2.83", "H 0.70 3.17 2.37", "H 2.61 1.34 0.82", "H 3.24 3.73 0.54", "H 2.50 3.11 -0.94", "H 1.56 4.14 0.16", "Si -0.77 -1.01 -3.09", "H -0.35 2.75 -0.71", "O 2.87 -0.07 -1.26", "O -0.21 0.08 -4.14", "O 0.09 -2.37 -3.18", "O -2.30 -1.43 -3.42", "H 2.91 -1.03 -1.19", "O 1.77 1.50 -3.05", "O -1.02 3.24 -1.22", "O 4.35 1.65 -2.63", "O 0.62 4.86 -2.61", "O 3.14 5.00 -3.30", "Si 3.10 0.63 -2.70", "Si 0.59 1.49 -4.15", "O -3.61 0.78 -3.20", "O 4.93 6.04 -1.61"]}, "run_times": ["the ground state of a slab in VASP, in PBEsol and then r²SCAN and then HSE06, with its answer to a field (125 atoms): 1,137 s on 16 vCPUs (Intel Xeon).", "a core hole of a slab in VASP, in PBEsol and then r²SCAN and then HSE06, 6 runs (125 atoms): 741 to 1,156 s each on 16 vCPUs (AMD EPYC, Intel Xeon)."]}